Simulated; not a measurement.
{"formula": "Li2CuNiO4", "space_group": "C2/c", "property": "magnetic ground state among collinear orders", "method": {"name": "r²SCAN+U (U = 2.4 eV on Ni)", "program": "dft", "known_error": "On oxides and halides with a U in our tests, it told rightly whether a magnet has a net moment or is an antiferromagnet in 158 of 184, missed measured ordered moments by 0.3 μB on average, and gave an order to 10 of 11 that really have none. Its competing phases and elements may have used any of our builds. Put on one zero, their energies agreed within 0.13 meV per atom in nine of ten, but about one magnetic run in fifty ended in another state."}, "notes": ["The moments are spins alone, and a site's is that within a sphere whose radius is about 0.4 of its atom's shortest bond.", "A label such as O1 counts that element's sites, in the structure's order.", "r²SCAN binds monovalent Cu in oxides too weakly against divalent Cu and the metal, by about 0.1 eV for each Cu atom in our test against measurement. So it makes Cu₂O unstable against CuO and Cu, though the real one is stable.", "In our tests on oxides, the gap in r²SCAN with a U missed measured ones by 0.5 eV on average, and was about as often too wide as too narrow."], "caution": "Some of these results are doubtful; see the notes after them.", "structure": {"cell": {"a": 8.095, "b": 7.77, "c": 5.938, "beta": 131.25}, "sites": [["Li", "4a", 0, 0, 0], ["Li", "4c", 0.25, 0.25, 0], ["Cu", "4d", 0.25, 0.25, 0.5], ["Ni", "4b", 0, 0.5, 0], ["O", "8f", 0.0493, 0.2611, 0.5512], ["O", "8f", 0.2233, 0.4835, 0.431]], "relaxed_in": "r²SCAN+U (U = 2.4 eV on Ni)", "starting_structure": "a calculated one from the Alexandria database"}, "values": {"magnetic_order": "antiferromagnetic", "kind_of_order_is_decided_in_this_method": false, "net_moment_μB_per_formula_unit": 0.0, "site_moments_μB": {"Ni": [1.01, -1.01], "O1": [0.05, -0.05], "O2": [0.1, -0.1]}, "list_of_orders": [{"order": "the ground state's order (spins opposed in all of the Ni–Ni pairs at 2.97 Å, all at 4.94 Å and none at 5.61 Å)", "energy_meV_per_magnetic_atom": -0.7}, {"order": "parallel spins", "energy_meV_per_magnetic_atom": 0}, {"order": "spins opposed in half of the Ni–Ni pairs at 2.97 Å, half at 4.94 Å and none at 5.61 Å", "energy_meV_per_magnetic_atom": 0.1}, {"order": "spins opposed in half of the Ni–Ni pairs at 2.97 Å, none at 4.94 Å and half at 5.61 Å", "energy_meV_per_magnetic_atom": 3.1}]}, "ground_state": {"method": "r²SCAN+U", "program": "dft", "energy_above_hull_meV_per_atom": 38}, "notes_on_the_results": {"notes": ["By their coarse meshes of k-points, the list's energies can be several meV off.", "Another structure of this formula, one from the Materials Project in space group C2/c too, with much the same sites but 4% smaller in volume, lies 19 meV per atom below the crystal.", "The magnetic order is undecided, since the lowest states are too close to rank with confidence. One of them has a net moment of 1.0 μB per formula unit, and the values are for another. Spins are opposed in all of the Ni–Ni pairs at 2.97 Å. The spins form alternating (1 1 −1) layers, 2.4 Å apart.", "This is the lowest state found from nine collinear starts. The list's distances and energies, per Ni, are from rougher runs with fewer k-points, on the structure relaxed from parallel spins. With the full k-points, and relaxed only where that promised a gain, this state lies 0.7 meV per Ni below parallel spins. Relaxing this order promised next to no gain, so its structure is the one to which the parallel start relaxed. The gap depends on the order: in r²SCAN+U and on the same k-points, another state, with a net moment of 1.0 μB per formula unit, has a gap that is 0.20 eV narrower. In the rougher runs, an opposed order at +3.1 meV per Ni has a gap in r²SCAN+U that is 0.28 eV wider than parallel spins'. The list leaves out further states, from +3.4 up.", "The electrons with a U may settle in several states, and this is the lowest that a search found in this cell."]}}